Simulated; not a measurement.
{"film": "Cu", "face": "Cu(111)", "precursor": "[Cu(iPr-amd)]2", "co_reactants": ["AlH3(N(CH3)3)"], "abbreviations": {"HiPr-amd": "N,N'-diisopropylacetamidine, C8H18N2", "iPr-amd": "N,N'-diisopropylacetamidinate, C8H17N2"}, "about": "A calculated cycle of thermal atomic layer deposition (ALD), in growth on one face of the film itself, so it says nothing of nucleation on another material. Its values are calculated, and use a measurement only where they say so. The precursor and the process may never have been tried, and volatility wasn't calculated. * marks an adsorbed species, (g) a gas and (s) a solid. Formulas show which atoms are joined, and no multiple bonds.", "caveat": "In rev-vdW-DF2's tests of this slab with Cl, CO and an adatom, a finer k-mesh than the energies' moved an energy of adsorption by up to 0.02 eV (1.4%), a wider cell (where the site was the same) by 0.03 eV (2.2%), and more held layers by 0.04 eV (3.0%), where the percentages are of those energies' mean size.", "series": ["Thermal ALD on Cu(111) with AlH3(N(CH3)3), in which the metal's precursor changes", "Thermal ALD on Cu(111) from [Cu(iPr-amd)]2, in which the co-reactant changes", "Thermal ALD from [Cu(iPr-amd)]2 and AlH3(N(CH3)3), in which the film or its face changes"], "conditions": "[Cu(iPr-amd)]2 at 10 Pa for 2 s, then AlH3(N(CH3)3) at 100 Pa for 10 s, each followed by 5 s in vacuum. Single Cu(iPr-amd) units are in equilibrium with larger molecules, which are taken to land as such units with no barrier.", "method": {"slab": "The slab was cut from the crystal at rev-vdW-DF2's lattice (a = 3.608 Å), and is 6.2 Å thick, with its lowest 50% of atoms held.", "dft": "Plane-wave PAW DFT in our DFT code. Each adsorbed fragment and each step was calculated alone on a slab about 11 to 14 Å wide. Learned potentials proposed poses and paths, and rev-vdW-DF2 gave the structures and the adsorbates' harmonic vibrations. r²SCAN+rVV10, optB88-vdW and RPBE are single points on those. optB88-vdW is close kin to rev-vdW-DF2, so their agreement shows little. RPBE has no dispersion, and can leave a molecule unbound on those structures, which acts as a false barrier to its landing, so its kinetics means little for bulky precursors.", "network": "The steps were listed by rule: the loss of each ligand, the scissions of small fragments, chosen transfers of H and of ligands, and the ways to volatile products. A step outside that list may be faster. A metal complex or silane that any of our cycles doses is taken only in the pose in which it lands, even where a step makes it on the face. Some have a form that is lower by 0.2 to about 2 eV, so such a step can be far too slow. A larger ligand breaks down only by the one or two routes that a rough search with the learned potential PET-MAD found easiest, and takes H in one order. That choice matters: for one Ru precursor, adding other cycles' carbon fragments cut the growth 7 to 600 times, and the precursor's own deposition thousands of times. The co-reactant by itself runs on all this cycle's steps, which depend on the precursor's ligands, so its own deposit, and whether growth counts as self-limited, can differ greatly between cycles on one face.", "rates": "Harmonic transition-state theory, on the adsorbates' own modes less a saddle's lowest, with those under 50 cm⁻¹ raised to that, and ideal gases with their full entropy. There's no tunnelling, and equivalent paths count once. Diffusion and a molecule's landing in its adsorbed state are assumed to have no barrier. An atom joins or leaves a solid, with no barrier, as a bare adatom. On a flat face a lone one usually lies well above the solid, so the last ligand may leave more easily at a real step or island. A metal atom can also do so with one of the face's O, as at a kink, and in a further run with one halogen. Either can give etching, which may or may not be real. Where DFT's layers of a compound film's own elements, or of Al or Zn, gather into islands, atoms also pass straight between those and the solids, which can speed etching as well as growth, though a step's values are a lone adatom's. Other atoms first have to leave theirs.", "simulation": "Our own mean-field rate equations, with 15 sites a nm² and nothing fitted to measurements, ran from the clean face for up to 100 cycles. Residues can go on building up for thousands, so even a growth that isn't marked as still changing may later fall, or stop. By-products never return, one with a metal, Si or B but no C or H leaves no faster than its vapour pressure in that functional allows (where it isn't also a reactant, and the calculated solids and 100 Pa of O2 can make it up; RPBE's is often many powers of ten above the others', and can give false etching), and the face keeps its structure. In a cycle, residues stay on top and block the face, and a solid that their chemical potentials favour is only noted. The precursor was also run by itself, on the steps that all its cycles on this face share, and once more with its metal's carbides, nitrides, oxides and phosphides free to grow and one atomic layer of the film within reach. Any carbon of its own can also become graphite, with no barrier, in a third such run, and in no other. In those three its own O, and its N except on a nitride, are crowded as its other fragments are. No other solid has a surface of its own, so the model can miss the growth of an oxide that ends a real window. The cycles ended sooner only where they repeated exactly, or were very slow to integrate. Any others are marked as still changing if their deposit varied by over 5% plus 0.005 atoms a nm² in the last 30, unless they swing. A swing's mean can depend on the time steps. Bare foreign adatoms that are under 1e-20 a site name no solid, unless the face also holds islands of them, or bare carbon chains.", "crowding": "A fragment's binding weakens as in DFT's layers of it, or of one with the same two or more atoms other than H, and steeply beyond the densest, which a small cell can make too sharp for a large ligand. Any other, and NH3, is raised by the layer's spreading pressure times its van der Waals footprint, and if it's volatile by at most its binding. Any attraction in DFT's layers is left out, unless single atoms gather into islands. A gas with a calculated vapour pressure counts as volatile above 1e-4 Pa, a sharp switch that can itself start or stop the growth. Only this cycle's own layers lend their curves, so another cycle on this face may crowd the same fragment differently. A molecule that may lie on top of the layer takes almost no room, so one that evaporates slowly can pile up past a layer. A metal complex's saddle is raised as its reactants are, and any other by the mean of its two sides. There are no hydrogen bonds between unlike species, so NH3 and H2O are hindered too much. In 5678 of our rev-vdW-DF2 calculations of a fragment or a saddle in a layer of another, made after this rule was chosen, the mean rise was 0.52 eV, and 0.80 eV by this rule, whose mean error was 0.50 eV (77% of the rises' mean size). 40% of those layers were of O, CO, Cl or F, and 75% on pure metals. A full layer can jam, since a step's products need their whole size in it, which can give a false lack of growth. Growth can be very sensitive to those sizes: making one residue 7% smaller cut one cycle's a hundredfold, and giving fragments that differ only in H their own sizes, in place of one, moved some onsets by over 200 K, in several functionals alike. The model also assumes that H crowds only H, that bare metal atoms crowd only each other, that a co-reactant's own O, N, halogen, Si, B, Al or Zn species crowd only each other (but for O beside a halide or oxide precursor), and that all the rest crowd each other. In DFT's layers those groups do crowd each other. The assumption stands in for a real layer's defects and for reactions on top of it, so the groups' amounts can add up to more than a real face holds. One further run has a single group. Where a layer was calculated in two cells, and its lone fragment binds more strongly in the wider one than in the narrower, that gain is left out, as is any smaller repulsion. Once off its Al, the alane's amine is crowded with the precursor's residues, on its own layer's curve, but is raised by at most its binding."}, "checks_against_measurements": ["This model missed our pass mark against published processes (70% of each outcome right, and temperatures within 50 K, better than guessing their median and 75% in order). So did an earlier version, whose cases guided its changes. It ran at its own doses, on flat faces, and is fitted to no case, but wasn't built blind to any. Growth counted, self-limited or not, at any temperature that the paper tried, unless one foreign solid stayed favoured. The figures are rev-vdW-DF2's. Its new cases are too few for a pass. Of 6 processes that grew the metal, it grew it in 3, but all of those are just old cases with one more dose. In 6 that grew an oxide or a nitride, it grew no metal, but nothing else either. For 7 precursors, its temperatures of decomposition were a mean 219 K from the published ones (42% of the absolute temperature; +162 K with its sign), or 120 K (23%; +40 K) if their carbon can become graphite, against 85 K for guessing their median. Many of the published ones are only upper bounds, and one is disputed. On the old cases, which are no test of the changes, it grew the metal in 19 of the 24 that did (RPBE in 4, and rev-vdW-DF2 in 2 if every adsorbate crowds every other), and wrongly in 3 of the 11 that didn't. It was off by 78 K (16%; +58 K) in 18 lowest reported temperatures of growth, against 47 K for guessing, and by 267 K (50%; +255 K) in 8 of decomposition, or 126 K (24%; +37 K) with graphite, against 86 K. Temperatures outside 50 to 650 °C count as those ends, and without graphite 9 of the 15 precursors didn't decompose below 650 °C. Most of the processes that grew the metal burn the ligands of Ru, Rh or Ir, and none confirms the model's growth from a chloride, or of a silicide or an aluminide.", "The model also missed our pass mark on published processes for Co, Cu, Ni, Pt, W and four nitrides, with no silicide or aluminide among them. They were listed beforehand, but the model was then changed after runs on closely related cycles, and a few weren't calculated. In rev-vdW-DF2 it grew the metal in 13 of 15 that did (7 if every adsorbate crowds every other, and 4 in RPBE), though two of those were only a Cu precursor's own decomposition. The count stayed at 13 until more of nitrogen's steps were added, which made it 14, but that came after these results had been seen, so the gain is no test. It grew the metal in just 2 of 12 more that had been set aside as poorer tests. It grew a conducting nitride in 2 of 10 that did, and only from 450 °C. Of 28 that gave an oxide, another nitride or nothing, it wrongly grew the conductor in 11 (4 with that crowding), and nothing in 14. With O₂ or O₃ as the only co-reactant, all 12 processes of Co, Cu, Ni and W really gave oxides, but it gave the metal in 7. It was off by a mean 122 K (23% of the absolute temperature; +89 K with its sign) in 11 lowest reported temperatures of growth, most of all on the nitrides, against 79 K for guessing their median. In 11 temperatures of decomposition, many only bounds and none on Cu or Ni, it was off by 264 K (51%; +264 K), or 135 K (26%; +84 K) with graphite, against 66 K. Those figures count as 650 °C the 2 that didn't grow below that, and the 7 that didn't decompose (1 with graphite).", "Against the tabulated enthalpies of 26 whole reactions of 12 precursors (halides, carbonyls and RuO₄), for each molecule of precursor, the mean absolute error was 1.57 eV (47% of the mean size) in rev-vdW-DF2, 1.59 (47%) in r²SCAN+rVV10, 1.94 (57%) in optB88-vdW and 1.76 (52%) in RPBE. Every one was too far uphill in every method, so the methods' spread doesn't show this error. VASP repeated three of them in all but RPBE, and was a further 0.05 to 0.36 eV uphill (2% to 13% of the error). In rev-vdW-DF2, 93 differences between them of over 0.3 eV (5.1 on average) were 15% off, and 95% had the right sign. So rev-vdW-DF2 missed our pass mark (0.5 eV and 15%). For 3 that burn two precursors' ligands, the mean absolute error was 5.53 eV (8.9% of the mean size) in rev-vdW-DF2, 4.46 (7.1%) in r²SCAN+rVV10, 5.67 (9.1%) in optB88-vdW and 4.88 (7.8%) in RPBE. So rev-vdW-DF2 missed our pass mark (the same).", "Against 15 barriers of small molecules on Ru, Rh, Ir and NiAl, derived from measurements (three are those of functionals that match molecular beams, one of them RPBE), the mean absolute error was 0.41 eV (46% of the mean size) in rev-vdW-DF2, 0.50 (55%) in r²SCAN+rVV10, 0.35 (39%) in optB88-vdW and 0.16 (18%) in RPBE. On average rev-vdW-DF2 put the 7 from the gas 0.56 eV (77%) too low, the 5 splittings on the surface 0.29 eV (31%) too low and the 3 recombinations 0.28 eV (22%) too high. In rev-vdW-DF2, 29 differences between them of over 0.2 eV (0.87 on average) were 58% off, and 86% had the right sign. So rev-vdW-DF2 missed our pass mark (0.2 eV and 25%, with differences under 50% off and 85% right in sign). RPBE met it. Trends between faces are barely tested. No measured case had a halogen, a precursor or a large ligand, or was on Mo or a silicide.", "Against 9 binding energies of H, O and small molecules on Ru, Rh and Ir, derived from measurements, the mean absolute error was 0.33 eV (29% of the mean size) in rev-vdW-DF2, 0.49 (43%) in r²SCAN+rVV10, 0.33 (29%) in optB88-vdW and 0.29 (25%) in RPBE. In rev-vdW-DF2, all of them were too strong. RPBE's error is mostly that of NH₃ and two alkanes, which it binds too weakly or not at all. In rev-vdW-DF2, 7 differences between them of over 0.2 eV (0.61 on average) were 25% off, and 100% had the right sign. So rev-vdW-DF2 missed our pass mark (0.2 eV and 25%, with differences under 50% off and 85% right in sign). Trends between faces are barely tested. No measured case had a halogen, a precursor or a large ligand, or was on Mo or a compound."], "this_network": {"fragments": 94, "steps": {"with a saddle": 128, "with an estimated top": 2}, "layers": 14}, "how_steps_are_given": "Each functional's list is the reaction energy and the barrier (electronic, in eV), and log10 of the rate constant per second at 200, 300 and 400 °C. All are for the bare face, and count from reactants that lie apart, so crowding changes them. A rate is the constant times each reactant's coverage, and a landing's is for one site at its dose's pressure. The bonds and the prefactor are rev-vdW-DF2's, and the prefactor goes with the electronic barrier at 300 °C. The lists of fastest steps rank only scissions, chosen transfers and desorption, and not additions or most other reverse steps, which may be faster.", "cycle": {"simulation": "rev-vdW-DF2's at 50 °C", "outcome": "the cycles deposit an excess of the co-reactant's metal, off the film's composition, with solid CuAl favoured; the co-reactant by itself, from the clean face, goes on depositing its own metal", "its last cycle's balance for each Cu atom, to two figures, without traces but with side reactions, which an endless supply of gas can make huge": "0.5 [Cu(iPr-amd)]2(g) + 2300 AlH3(N(CH3)3)(g) → 2300 Al(s) + Cu(s) + 0.32 AlH2(iPr-amd)(g) + 0.62 HiPr-amd(g) + 0.06 CH3CH(CH3)NC(CH3)NC(CH3)CH3(g) + 2300 N(CH3)3(g) + 3500 H2(g)", "route": "One closed route along that cycle's net flows, for one unit of Cu. Others run beside it, so its net reaction needn't be the balance.", "net": {"reaction": "1/2 [Cu(iPr-amd)]2(g) + 1/2 AlH3(N(CH3)3)(g) → Cu(s) + 1/2 AlH2(iPr-amd)(g) + 1/2 HiPr-amd(g) + 1/2 N(CH3)3(g)", "electronic energy, and free energy at 200, 300 and 400 °C with each gas at 1 bar, in eV": {"rev-vdW-DF2": [-0.91, -1.38, -1.48, -1.57], "r²SCAN+rVV10": [-1.02, -1.48, -1.58, -1.68], "optB88-vdW": [-0.83, -1.29, -1.39, -1.49], "RPBE": [-1.11, -1.57, -1.67, -1.77]}, "agreement": "The functionals agree on the sign at 300 °C, where they differ by up to 0.28 eV, or 18% of its mean size.", "by_other_methods": {"about": "Enthalpy at 298 K, partly from measurement. The gases and the solid's free atoms are in each method, in Gaussians, with rev-vdW-DF2's vibrations. The atoms condense by their elements' measured enthalpies of sublimation (CRC Handbook, 2000), and a compound forms from its elements in rev-vdW-DF2. It has no spin–orbit coupling, whose lowering of a heavy atom would put deposition further downhill. No rate or simulation uses it. Against the tabulated enthalpies of 12 reductions of gaseous halides and oxides by H₂, the mean absolute error was 0.46 eV (20% of the mean size) in ωB97M-V, 0.55 (23%) in ωB97M(2) and 0.35 (15%) in CCSD(T). So ωB97M-V missed our pass mark (0.5 eV and 15%). On the 26 reactions by which the slabs' methods were checked, the mean absolute error was 0.72 eV (21% of the mean size) in ωB97M-V, 0.85 (25%) in ωB97M(2) and 0.32 (9.4%) in CCSD(T). On the 3 that burn ligands, the mean absolute error was 1.68 eV (2.7% of the mean size) in ωB97M-V, 1.68 (2.7%) in ωB97M(2) and 0.32 (2.1%) in CCSD(T) (on the 1 that gave a value). No scored case had Rh or Ir.", "enthalpy_at_25_°C_eV": {"ωB97M-V": -0.86, "ωB97M(2)": -0.46}}}, "doses": [{"dose": "[Cu(iPr-amd)]2", "sum": "1/2 [Cu(iPr-amd)]2(g) + 1/2 AlH* → Cu(s) + 1/2 Al(iPr-amd)* + 1/2 HiPr-amd(g)", "steps": [{"step": "[Cu(iPr-amd)]2(g) → 2 Cu(iPr-amd)*", "times": "1/2", "rev-vdW-DF2": [-1.48, 0.0, 3.6, 3.6, 3.5], "r²SCAN+rVV10": [-2.2, 0.0, 3.6, 3.6, 3.5], "optB88-vdW": [-1.76, 0.0, 3.6, 3.6, 3.5], "RPBE": [1.19, 1.19, -14.8, -12.5, -10.8]}, {"step": "Cu(iPr-amd)* → Cu* + iPr-amd*", "rev-vdW-DF2": [0.18, 0.39, 8.2, 8.9, 9.4], "r²SCAN+rVV10": [0.2, 0.37, 8.4, 9.0, 9.5], "optB88-vdW": [0.2, 0.4, 8.0, 8.8, 9.3], "RPBE": [0.36, 0.73, 4.5, 5.8, 6.8], "bonds_at_the_saddle": "Cu–N 3.59 Å", "log10_prefactor": 12.3}, {"step": "AlH* + iPr-amd* → AlH(iPr-amd)*", "times": "1/2", "note": "Its top is the highest of several saddles.", "rev-vdW-DF2": [-1.48, 0.1, 11.3, 11.5, 11.6], "r²SCAN+rVV10": [-1.47, 0.12, 11.1, 11.4, 11.5], "optB88-vdW": [-1.49, 0.1, 11.4, 11.5, 11.7], "RPBE": [-2.02, 0.23, 10.0, 10.4, 10.7], "bonds_at_the_saddle": "Al–N 3.53 Å", "log10_prefactor": 12.4}, {"step": "AlH(iPr-amd)* → Al(iPr-amd)* + H*", "times": "1/2", "rev-vdW-DF2": [-0.08, 0.1, 12.8, 12.9, 13.0], "r²SCAN+rVV10": [-0.12, 0.09, 13.0, 13.1, 13.1], "optB88-vdW": [-0.03, 0.14, 12.4, 12.6, 12.8], "RPBE": [-0.09, 0.11, 12.7, 12.9, 13.0], "bonds_at_the_saddle": "Al–H 2.02 Å", "log10_prefactor": 13.9}, {"step": "iPr-amd* + H* → HiPr-amd*", "times": "1/2", "rev-vdW-DF2": [-0.19, 0.75, 5.6, 7.0, 8.0], "r²SCAN+rVV10": [0.04, 0.89, 4.2, 5.8, 7.0], "optB88-vdW": [-0.23, 0.8, 5.2, 6.6, 7.7], "RPBE": [-0.55, 0.78, 5.4, 6.8, 7.8], "bonds_at_the_saddle": "N–H 1.54 Å", "log10_prefactor": 13.6}, {"step": "HiPr-amd* → HiPr-amd(g)", "times": "1/2", "rev-vdW-DF2": [1.07, 1.07, 7.7, 9.5, 10.8], "r²SCAN+rVV10": [1.36, 1.36, 4.6, 6.9, 8.6], "optB88-vdW": [1.24, 1.24, 5.8, 8.0, 9.5], "RPBE": [-0.47, 0.0, 13.0, 13.1, 13.1], "log10_prefactor": 18.9}, {"step": "Cu* → Cu(s)", "reaction_energy_eV": {"rev-vdW-DF2": -0.81, "r²SCAN+rVV10": -0.97, "optB88-vdW": -0.76, "RPBE": -0.7}}]}, {"dose": "AlH3(N(CH3)3)", "sum": "1/2 Al(iPr-amd)* + 1/2 AlH3(N(CH3)3)(g) → 1/2 AlH2(iPr-amd)(g) + 1/2 AlH* + 1/2 N(CH3)3(g)", "steps": [{"step": "AlH3(N(CH3)3)(g) → AlH3(N(CH3)3)*", "times": "1/2", "rev-vdW-DF2": [-1.56, 0.0, 4.9, 4.9, 4.9], "r²SCAN+rVV10": [-2.0, 0.0, 4.9, 4.9, 4.9], "optB88-vdW": [-1.51, 0.0, 4.9, 4.9, 4.9], "RPBE": [-0.54, 0.0, 4.9, 4.9, 4.8]}, {"step": "AlH3(N(CH3)3)* → AlH2(N(CH3)3)* + H*", "times": "1/2", "rev-vdW-DF2": [-0.12, 0.08, 12.6, 12.7, 12.8], "r²SCAN+rVV10": [-0.16, 0.06, 12.9, 12.9, 12.9], "optB88-vdW": [-0.09, 0.11, 12.3, 12.5, 12.6], "RPBE": [-0.13, 0.12, 12.2, 12.4, 12.5], "bonds_at_the_saddle": "Al–H 2.02 Å", "log10_prefactor": 13.4}, {"step": "AlH2(N(CH3)3)* → AlH(N(CH3)3)* + H*", "times": "1/2", "rev-vdW-DF2": [-0.01, 0.13, 12.5, 12.6, 12.8], "r²SCAN+rVV10": [-0.03, 0.12, 12.6, 12.7, 12.8], "optB88-vdW": [0.03, 0.17, 12.0, 12.3, 12.4], "RPBE": [-0.07, 0.11, 12.6, 12.7, 12.9], "bonds_at_the_saddle": "Al–H 2.16 Å", "log10_prefactor": 13.7}, {"step": "Al(iPr-amd)* + H* → AlH(iPr-amd)*", "times": "1/2", "rev-vdW-DF2": [0.08, 0.18, 11.4, 11.7, 11.9], "r²SCAN+rVV10": [0.12, 0.21, 11.1, 11.4, 11.7], "optB88-vdW": [0.03, 0.17, 11.5, 11.8, 12.0], "RPBE": [0.09, 0.21, 11.1, 11.5, 11.7], "bonds_at_the_saddle": "Al–H 2.02 Å", "log10_prefactor": 13.3}, {"step": "AlH(iPr-amd)* + H* → AlH2(iPr-amd)*", "times": "1/2", "rev-vdW-DF2": [0.32, 0.34, 9.8, 10.6, 11.1], "r²SCAN+rVV10": [0.4, 0.4, 9.0, 9.9, 10.5], "optB88-vdW": [0.32, 0.35, 9.8, 10.6, 11.0], "RPBE": [0.18, 0.25, 10.9, 11.4, 11.8], "bonds_at_the_saddle": "Al–H 1.97 Å", "log10_prefactor": 13.6}, {"step": "AlH2(iPr-amd)* → AlH2(iPr-amd)(g)", "times": "1/2", "rev-vdW-DF2": [1.77, 1.77, -0.6, 2.5, 4.7], "r²SCAN+rVV10": [2.28, 2.28, -5.9, -1.9, 1.0], "optB88-vdW": [1.8, 1.8, -0.8, 2.3, 4.6], "RPBE": [0.49, 0.49, 13.0, 13.1, 13.1], "log10_prefactor": 18.1}, {"step": "AlH(N(CH3)3)* → AlH* + N(CH3)3*", "times": "1/2", "rev-vdW-DF2": [0.27, 0.66, 6.7, 7.9, 8.7], "r²SCAN+rVV10": [0.2, 0.73, 6.0, 7.3, 8.2], "optB88-vdW": [0.27, 0.64, 6.9, 8.1, 8.8], "RPBE": [0.56, 0.58, 7.5, 8.6, 9.3], "bonds_at_the_saddle": "Al–N 3.55 Å", "log10_prefactor": 13.7}, {"step": "N(CH3)3* → N(CH3)3(g)", "times": "1/2", "rev-vdW-DF2": [0.82, 0.82, 8.6, 9.9, 10.8], "r²SCAN+rVV10": [1.06, 1.06, 6.1, 7.9, 9.1], "optB88-vdW": [0.92, 0.92, 7.6, 9.1, 10.1], "RPBE": [-0.18, 0.0, 13.0, 13.1, 13.1], "log10_prefactor": 17.2}]}]}, "competing_reactions": {"fastest_steps_of_each_reactant_and_ligand": {"Cu(iPr-amd)*": [{"step": "Cu(iPr-amd)* → Cu* + iPr-amd*", "values": "as above"}, {"step": "Cu(iPr-amd)* → Cu(CH3CH(CH3)NC(CH3)NC(CH3)CH3)* + H*", "rev-vdW-DF2": [-0.06, 0.79, 6.9, 8.1, 8.9], "r²SCAN+rVV10": [-0.04, 0.82, 6.5, 7.8, 8.6], "optB88-vdW": [-0.01, 0.83, 6.4, 7.6, 8.5], "RPBE": [-0.53, 0.73, 7.5, 8.6, 9.3], "bonds_at_the_saddle": "C–H 1.62 Å", "log10_prefactor": 15.0}, {"step": "Cu(iPr-amd)* + H* → Cu* + HiPr-amd*", "note": "Its top is the highest of several saddles.", "rev-vdW-DF2": [-0.01, 0.77, 5.3, 6.7, 7.6], "r²SCAN+rVV10": [0.24, 0.88, 4.1, 5.6, 6.8], "optB88-vdW": [-0.03, 0.81, 4.8, 6.3, 7.3], "RPBE": [-0.19, 0.99, 2.9, 4.7, 6.0], "bonds_at_the_saddle": "Cu–N 1.99 Å, N–H 1.62 Å", "log10_prefactor": 13.4}, {"step": "Cu(iPr-amd)* → Cu(iPr-amd)(g)", "rev-vdW-DF2": [2.94, 2.94, -11.4, -6.1, -2.4], "r²SCAN+rVV10": [3.56, 3.56, -18.1, -11.6, -7.1], "optB88-vdW": [3.12, 3.12, -13.3, -7.7, -3.8], "RPBE": [1.17, 1.17, 7.4, 9.4, 10.8], "log10_prefactor": 19.7}], "AlH3(N(CH3)3)*": [{"step": "AlH3(N(CH3)3)* → AlH2(N(CH3)3)* + H*", "values": "as above"}, {"step": "AlH3(N(CH3)3)* → AlH3* + N(CH3)3*", "rev-vdW-DF2": [0.35, 0.74, 6.1, 7.4, 8.3], "r²SCAN+rVV10": [0.26, 0.79, 5.6, 7.0, 8.0], "optB88-vdW": [0.35, 0.73, 6.3, 7.5, 8.4], "RPBE": [0.61, 0.62, 7.0, 8.1, 9.0], "bonds_at_the_saddle": "Al–N 3.51 Å", "log10_prefactor": 13.9}, {"step": "AlH3(N(CH3)3)* → AlH3(N(CH3)3)(g)", "rev-vdW-DF2": [1.56, 1.56, 1.0, 3.7, 5.6], "r²SCAN+rVV10": [2.0, 2.0, -3.7, -0.2, 2.3], "optB88-vdW": [1.51, 1.51, 1.4, 4.1, 5.9], "RPBE": [0.54, 0.54, 11.7, 12.6, 13.1], "log10_prefactor": 17.4}], "iPr-amd*": [{"step": "iPr-amd* → CH3CH(CH3)NC(CH3)NC(CH3)CH3* + H*", "rev-vdW-DF2": [0.65, 1.07, 3.3, 5.0, 6.3], "r²SCAN+rVV10": [0.49, 1.08, 3.2, 5.0, 6.2], "optB88-vdW": [0.74, 1.12, 2.8, 4.6, 5.9], "RPBE": [0.98, 1.2, 2.0, 3.9, 5.3], "bonds_at_the_saddle": "C–H 1.86 Å", "log10_prefactor": 14.5}], "N(CH3)3*": [{"step": "N(CH3)3* → N(CH3)3(g)", "values": "as above"}, {"step": "N(CH3)3* → CH3N(CH2)CH3* + H*", "rev-vdW-DF2": [0.75, 1.13, 3.2, 5.0, 6.3], "r²SCAN+rVV10": [0.75, 1.23, 2.1, 4.1, 5.5], "optB88-vdW": [0.81, 1.19, 2.5, 4.4, 5.8], "RPBE": [0.7, 0.98, 4.7, 6.3, 7.4], "bonds_at_the_saddle": "C–H 2.06 Å", "log10_prefactor": 14.9}]}, "the_precursor_alone": {"about": "One dose and purge of the precursor on the clean face at 400 °C, in rev-vdW-DF2's simulation.", "gases_given_off_less_taken_up_per_nm2": {"CH3CH(CH3)NC(CH3)NC(CH3)CH3(g)": 18000, "[Cu(iPr-amd)]2(g)": -10000, "H2(g)": 7600, "HiPr-amd(g)": 2800, "CH3CN(g)": 0.072, "CH3CCH(g)": 0.026, "CH4(g)": 0.018}, "left_on_each_nm2": {}, "one_of_its_routes": "[Cu(iPr-amd)]2(g) → 2 Cu(s) + 2 CH3CH(CH3)NC(CH3)NC(CH3)CH3(g) + H2(g)", "steps": [{"step": "[Cu(iPr-amd)]2(g) → 2 Cu(iPr-amd)*", "values": "as above"}, {"step": "Cu(iPr-amd)* → Cu* + iPr-amd*", "times": "2", "values": "as above"}, {"step": "iPr-amd* → CH3CH(CH3)NC(CH3)NC(CH3)CH3* + H*", "times": "2", "values": "as above"}, {"step": "CH3CH(CH3)NC(CH3)NC(CH3)CH3* → CH3CH(CH3)NC(CH3)NC(CH3)CH3(g)", "times": "2", "rev-vdW-DF2": [1.03, 1.03, 9.4, 11.2, 12.4], "r²SCAN+rVV10": [1.54, 1.54, 3.9, 6.7, 8.6], "optB88-vdW": [1.11, 1.11, 8.5, 10.5, 11.8], "RPBE": [-1.11, 0.0, 13.0, 13.1, 13.1], "log10_prefactor": 20.2}, {"step": "2 H* → H2*", "rev-vdW-DF2": [0.37, 0.91, 4.5, 6.2, 7.4], "r²SCAN+rVV10": [0.67, 1.01, 3.6, 5.4, 6.7], "optB88-vdW": [0.27, 0.94, 4.3, 6.0, 7.2], "RPBE": [0.19, 0.94, 4.3, 6.0, 7.2], "bonds_at_the_saddle": "H–H 1.00 Å", "log10_prefactor": 14.2}, {"step": "H2* → H2(g)", "rev-vdW-DF2": [0.04, 0.04, 11.2, 11.1, 11.0], "r²SCAN+rVV10": [0.05, 0.05, 11.1, 11.1, 11.0], "optB88-vdW": [0.05, 0.05, 11.1, 11.0, 11.0], "RPBE": [-0.02, 0.0, 11.9, 11.6, 11.5], "log10_prefactor": 11.4}, {"step": "Cu* → Cu(s)", "times": "2", "values": "as above"}]}, "by_thermodynamics": {"about": "Each reactant's most favourable overall reaction by itself or with the film, whatever its rate, among the calculated solids and this network's gases, by rev-vdW-DF2's free energy at 300 °C.", "[Cu(iPr-amd)]2": {"reaction": "[Cu(iPr-amd)]2(g) → 2 Cu(s) + 15/2 C(s) + 2 N2(g) + 17/2 CH4(g)", "electronic energy, and free energy at 200, 300 and 400 °C with each gas at 1 bar, in eV": {"rev-vdW-DF2": [-4.0, -11.11, -12.42, -13.7], "r²SCAN+rVV10": [-4.18, -11.29, -12.59, -13.87], "optB88-vdW": [-4.13, -11.24, -12.54, -13.82], "RPBE": [-5.37, -12.48, -13.78, -15.06]}, "agreement": "The functionals agree on the sign at 300 °C, where they differ by up to 1.36 eV, or 11% of its mean size."}, "AlH3(N(CH3)3)": {"reaction": "AlH3(N(CH3)3)(g) → AlN(s) + 3 CH4(g)", "electronic energy, and free energy at 200, 300 and 400 °C with each gas at 1 bar, in eV": {"rev-vdW-DF2": [-4.87, -5.97, -6.21, -6.44], "r²SCAN+rVV10": [-5.29, -6.39, -6.63, -6.86], "optB88-vdW": [-4.94, -6.04, -6.27, -6.5], "RPBE": [-4.98, -6.09, -6.32, -6.55]}, "agreement": "The functionals agree on the sign at 300 °C, where they differ by up to 0.42 eV, or 7% of its mean size."}}, "decomposition_in_the_gas": {"method": "Single points in Gaussian bases in our DFT code, on PBE0-D3(BJ) structures, for the single steps that a search with the learned potential OrbMol-v2 found likeliest. Saddles have transition-state theory's rates, and bonds that break without one a ceiling, from rejoining at every collision. The rates are for 10 Pa of the vapour in 100 Pa of N2, and are forward ones alone, so less is lost where the products rejoin. Surfaces, chains and routes of several steps aren't counted, and can be far faster. Against 5 measured rates of silanes' and aluminium alkyls' eliminations at high pressure, the rates were off by a mean factor of 18.1 in ωB97M-V, 19.8 in PBE0-D3(BJ) and 86.0 in r²SCAN-D4. As free-energy barriers, in ωB97M-V, 8 differences between them of over 0.2 eV (0.68 on average) were 29% off, and 100% had the right sign. So ωB97M-V missed our pass mark (tenfold, with differences under 50% off and 85% right in sign). No transition metal's rate was checked, nor the slowing at low pressure. These rates aren't in the simulation.", "[Cu(iPr-amd)]2": {"fastest_at_400_°C": "Cu(iPr-amd) → CuH + CH3CH(CH3)NC(CH3)NC(CH3)CH3", "doubts": ["These are the rates of the route through single Cu(iPr-amd) alone, and neither the vapour's rate nor a ceiling on it: at 300 °C it's mostly oligomers, which may decompose far faster by themselves."], "log10 of the calculated channels' forward rate per second at 200, 300 and 400 °C": {"ωB97M-V": [-9.6, -4.2, -0.9], "PBE0-D3(BJ)": [-11.1, -5.0, -1.5], "r²SCAN-D4": [-12.3, -6.6, -3.1], "ωB97M(2)": [-13.4, -6.9, -2.8]}, "notes_on_the_results": {"doubts": ["The splitting of Cu2(iPr-amd)2 isn't counted as decomposition. In ωB97M-V, under 0.1% of the formula units in 10 Pa are single Cu(iPr-amd) at 100 °C, and under 0.1% at 400 °C. The total lacks their reactions with each other, and the oligomers' own channels."]}}, "AlH3(N(CH3)3)": {"fastest_at_400_°C": "AlH3(N(CH3)3) → AlH3 + N(CH3)3", "log10 of a ceiling on the calculated channels' forward rate per second at 200, 300 and 400 °C": {"ωB97M-V": [2.3, 4.2, 5.3], "PBE0-D3(BJ)": [2.3, 4.2, 5.3], "r²SCAN-D4": [2.0, 4.1, 5.2], "ωB97M(2)": [2.2, 4.2, 5.3], "CCSD(T)": [2.1, 4.1, 5.3]}}}}, "simulated_growth": {"about": "Simulated every 25 °C. Growth is the metal's atoms a nm² in the last cycle, and counts from 0.15. It's unlimited, as in chemical vapour deposition, if it's over 30 or if a dose of the precursor by itself still deposits over a quarter as much after 200 to 1,900 s of it, on the shared steps, which lack any traps or routes that this cycle's add. That deposit may then still be changing, by tenfold or more. What one reactant deposits otherwise is named at about that share, and etching is a net loss of the metal. Such rates assume an endless supply of gas. Self-limited growth needn't be saturated, since the cycle may clear the residues that stop a reactant by itself. A window is where growth is self-limited, the metal's share of the deposit is within 9 at.% of the film's, the precursor doesn't go on depositing with its residues, and no foreign solid is named. One is named only if it's favoured at the end of every dose (in unlimited growth, of the precursor's), among the elements and the incomplete set of compounds, nearly all binary, that were calculated. The face also has to hold over one atom a nm² of each of its foreign elements, even if only in whole ligands, so a solid may be favoured within a window too. Of several, the one that gains most for each of its atoms is named, though another may be more stable. All four functionals put every checked deposition from a halide, a carbonyl or RuO4 too far uphill, by about half of its enthalpy's mean size, so a lack of growth, or etching, may be false even where they agree.", "doubt": "As the precursor lands, a ligand already lets go of much of its hold on the metal, so its binding includes that, and its first barriers aren't those of the whole molecule. Whether a search finds such a form is partly chance, and can make similar precursors' binding differ by over 2 eV. The precursor's carbon has no sink in the model's main runs, so any that stays shuts the face, and limits the growth by assumption. A lack of deposition by the precursor alone, or a window's upper end, is therefore no sign that it's stable. In the other limit, if its carbon can also become graphite with no barrier, which may be too easy, the precursor alone first goes on depositing at 50 °C in rev-vdW-DF2. Only bare C atoms and chains become graphite, so any other fragments can jam the face, and delay that by over 100 K.", "rev-vdW-DF2": {"outcomes": {"50 to 75 °C": "the cycles deposit an excess of the co-reactant's metal, off the film's composition, with solid CuAl favoured; the co-reactant by itself, from the clean face, goes on depositing its own metal", "100 °C": "unlimited growth, off the film's composition, with solid CuAl favoured; the co-reactant by itself, from the clean face, goes on depositing its own metal", "125 to 225 °C": "unlimited growth, off the film's composition, with solid Cu9Al4 favoured; the co-reactant by itself, from the clean face, goes on depositing its own metal", "250 to 300 °C": "unlimited growth, off the film's composition, with solid Cu3Al favoured; the co-reactant by itself, from the clean face, goes on depositing its own metal", "325 to 650 °C": "unlimited growth, off the film's composition, with solid C favoured; the co-reactant by itself, from the clean face, goes on depositing its own metal"}, "°C": [100, 150, 200, 250, 300, 350, 400], "Cu in a cycle": [42, 87, 130, 1100, 4200, 11000, 21000], "Al in a cycle": [410000, 4100000, 13000000, 12000000, 12000000, 11000000, 11000000], "Cu from the precursor alone, with no sink for its carbon": [5.0, 32, 250, 1200, 4300, 12000, 21000], "Cu from the precursor alone, if its residues can form solids, and its carbon graphite, with no barrier": [5.0, 32, 250, 1200, 4300, 12000, 21000], "atoms from AlH3(N(CH3)3) alone, in one dose after a long exposure of the clean face": [410000, 4100000, 13000000, 12000000, 12000000, 11000000, 11000000], "C left in broken ligands by its first dose": [4.0, 13, 1.1, 0.5, 0.12, 0.018, 0.015]}, "r²SCAN+rVV10": {"outcomes": {"50 to 75 °C": "the cycles deposit an excess of the co-reactant's metal, off the film's composition, with solid Cu9Al4 favoured; the co-reactant by itself, from the clean face, goes on depositing its own metal", "100 to 200 °C": "unlimited growth, off the film's composition, with solid Cu9Al4 favoured; the co-reactant by itself, from the clean face, goes on depositing its own metal", "225 °C": "unlimited growth, off the film's composition, with solid Cu3Al favoured; the co-reactant by itself, from the clean face, goes on depositing its own metal", "250 to 275 °C": "unlimited growth, off the film's composition, with solid Cu9Al4 favoured; the co-reactant by itself, from the clean face, goes on depositing its own metal", "300 to 650 °C": "unlimited growth, off the film's composition, with solid C favoured; the co-reactant by itself, from the clean face, goes on depositing its own metal"}, "°C": [100, 150, 200, 250, 300, 350, 400], "Cu in a cycle": [54, 760, 6000, 31000, 110000, 210000, 200000], "Al in a cycle": [110000, 1500000, 11000000, 12000000, 12000000, 11000000, 11000000], "Cu from the precursor alone, with no sink for its carbon": [5.7, 550, 5900, 31000, 110000, 210000, 200000], "Cu from the precursor alone, if its residues can form solids, and its carbon graphite, with no barrier": [5.7, 550, 5900, 31000, 110000, 210000, 200000], "atoms from AlH3(N(CH3)3) alone, in one dose after a long exposure of the clean face": [110000, 1500000, 11000000, 12000000, 12000000, 11000000, 11000000], "C left in broken ligands by its first dose": [11, 10, 10, 10, 4.0, 2.3, 2.2]}, "optB88-vdW": {"outcomes": {"50 °C": "the cycles deposit an excess of the co-reactant's metal, off the film's composition, with solid CuAl favoured; the co-reactant by itself, from the clean face, goes on depositing its own metal", "75 to 100 °C": "unlimited growth, off the film's composition, with solid CuAl favoured; the co-reactant by itself, from the clean face, goes on depositing its own metal", "125 °C": "unlimited growth, off the film's composition, with solid Cu9Al4 favoured; the co-reactant by itself, from the clean face, goes on depositing its own metal", "150 to 200 °C": "unlimited growth, off the film's composition, with solid Cu3Al favoured; the co-reactant by itself, from the clean face, goes on depositing its own metal", "225 to 350 °C": "unlimited growth, off the film's composition; the co-reactant by itself, from the clean face, goes on depositing its own metal", "375 to 650 °C": "unlimited growth, off the film's composition, with solid C favoured; the co-reactant by itself, from the clean face, goes on depositing its own metal"}, "°C": [100, 150, 200, 250, 300, 350, 400], "Cu in a cycle": [18, 170, 390, 2000, 7800, 24000, 54000], "Al in a cycle": [83000, 660000, 3700000, 10000000, 12000000, 11000000, 11000000], "Cu from the precursor alone, with no sink for its carbon": [11, 61, 430, 2200, 8400, 24000, 55000], "Cu from the precursor alone, if its residues can form solids, and its carbon graphite, with no barrier": [11, 61, 430, 2200, 8400, 24000, 55000], "atoms from AlH3(N(CH3)3) alone, in one dose after a long exposure of the clean face": [83000, 660000, 3700000, 10000000, 12000000, 11000000, 11000000], "C left in broken ligands by its first dose": [2.7, 9.6, 1.2, 0.52, 0.43, 0.065, 0.022]}, "RPBE": {"outcomes": {"50 to 650 °C": "the cycles deposit an excess of the co-reactant's metal, with solid Cu9Al4 favoured; the co-reactant by itself, from the clean face, goes on depositing its own metal"}, "°C": [100, 150, 200, 250, 300, 350, 400], "Cu in a cycle": [0, 0, 0, 0, 0, 0, 0], "Al in a cycle": [9200, 61000, 290000, 830000, 1500000, 1700000, 1400000], "Cu from the precursor alone, with no sink for its carbon": [0, 0, 0, 0, 0, 0, 0], "Cu from the precursor alone, if its residues can form solids, and its carbon graphite, with no barrier": [0, 0, 0, 0, 0, 0, 0], "atoms from AlH3(N(CH3)3) alone, in one dose after a long exposure of the clean face": [9200, 61000, 290000, 830000, 1500000, 1700000, 1400000], "C left in broken ligands by its first dose": [0, 0, 0, 0, 0.013, 0.092, 0.44]}, "rev-vdW-DF2, if every adsorbate crowds every other": {"50 to 400 °C": "no growth of Cu, with solid Cu9Al4 favoured", "425 to 650 °C": "no growth of Cu, with solid Cu9Al4 favoured; the co-reactant by itself, from the clean face, goes on depositing its own metal"}}, "one_simulated_cycle": {"about": "Cycle 28 of rev-vdW-DF2's simulation at 50 °C, on each nm². Only the largest amounts are given.", "doses": [{"dose": "[Cu(iPr-amd)]2", "gases_given_off_less_taken_up": {"HiPr-amd(g)": 3.7, "[Cu(iPr-amd)]2(g)": -3.6, "AlH2(iPr-amd)(g)": 0.5, "CH3CH(CH3)NC(CH3)NC(CH3)CH3(g)": 0.43, "H2(g)": 0.04}, "left_after_its_purge": {"Al*": 13, "Al(iPr-amd)*": 1.8, "iPr-amd*": 0.43, "CH3CH(CH3)NC(CH3)NC(CH2)CH3*": 0.27}}, {"dose": "AlH3(N(CH3)3)", "gases_given_off_less_taken_up": {"H2(g)": 25000, "N(CH3)3(g)": 16000, "AlH3(N(CH3)3)(g)": -16000, "AlH2(iPr-amd)(g)": 1.8, "HiPr-amd(g)": 0.77}, "left_after_its_purge": {"Al*": 13, "AlH*": 2.4, "H*": 1.3}}]}, "simulated_window_up_to_400_°C": {"rev-vdW-DF2": "none", "r²SCAN+rVV10": "none", "optB88-vdW": "none", "RPBE": "none", "agreement": "No functional has one.", "rev-vdW-DF2, if every adsorbate crowds every other": "none"}}